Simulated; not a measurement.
{"formula": "BaZnMo2O8", "space_group": "P-3m1", "property": "surface energy and band edges", "of": {"face": "(0 1 -1 2)", "termination": "2 O, with O at 0.42 Å beneath it as cut"}, "method": {"name": "r²SCAN on a slab, with HSE06 for the band edges that are marked so", "program": "dft", "known_error": "In our tests on ten faces, ionisation energies were on average 0.4 eV off in HSE06 and 0.8 in r²SCAN, and up to 1.1 and 1.7 too low (MgO), and seven faces' affinities 0.3 and 0.4 eV off on average, and up to 0.9 and 1.2; the surface energy is untested."}, "notes": ["The band edges are the crystal's own, and leave out the face's states in the gap.", "The cut parts a slightly buckled plane of atoms, and a face that ends in the whole plane can have very different values.", "The cut breaks 5.7 Ba–O (2.79 to 3.31 Å) and 5.7 Zn–O (2.06 Å) bonds per nm², for the two new faces together.", "The slab is bare and stoichiometric. A learned potential (PET-OMat) chose its cut and starting positions, from which r²SCAN relaxed it, with its middle held. A reconstruction may have been missed.", "The remaining notes are on the crystal's structure and ground state.", "In a wide-gap oxide of Ti, V, Nb, Ta, Mo or W, the gap in r²SCAN is typically 0 to 15% below the measured edge of absorption, by our tests."], "structure": {"cell": {"a": 5.728, "c": 7.118}, "sites": [["Ba", "1a", 0, 0, 0], ["Zn", "1b", 0, 0, 0.5], ["Mo", "2d", "1/3", "2/3", 0.2471], ["O", "2d", "1/3", "2/3", 0.0014], ["O", "6i", 0.1626, 0.8374, 0.3195]], "relaxed_in": "r²SCAN", "starting_structure": "a calculated one from the Alexandria database", "slab": {"atoms": 72, "thickness_A": 17.4, "surface_cell": {"a": 5.73, "b": 12.21, "gamma": 90.0}}}, "values": {"surface_energy_J_per_m2": 0.35, "ionisation_energy_eV": 7.92, "electron_affinity_eV": 3.37, "ionisation_energy_hse06_eV": 8.78, "electron_affinity_hse06_eV": 3.05, "gap_at_face_eV": 4.17, "filled_surface_states_above_valence_top_eV": 0.38, "tensile_surface_stress_averaged_over_directions_N_per_m": 0.6, "outer_atoms_move_out_from_slab_middle_A": {"O": -0.07}}, "ground_state": {"method": "r²SCAN", "program": "dft", "energy_above_hull_meV_per_atom": 33, "magnetic_order": "none"}, "run_times": {"this_property": ["The learned potential PET-OMat, first guess at the structure, which DFT may not use (12 atoms): 8 s on 4 vCPUs (Intel Xeon).", "The learned potential PET-OMat, screening and relaxations of candidate slabs, 3 runs (at most 128 atoms): from 92 s (1 face) to 9.7 min (12 faces) on 16 vCPUs (Intel Xeon), summing to 15 min.", "r²SCAN relaxation in a fixed cell, 6 runs (cell with vacuum): from 13 s (36 atoms, 9 k-points, 6 steps) to 54 s (72 atoms, 6 k-points, 7 steps) on 16 vCPUs, summing to 3.2 min.", "r²SCAN single point, 6 runs (cell with vacuum): from 13 s (36 atoms, 12 k-points) to 2.0 min (72 atoms, 8 k-points) on 16 vCPUs, summing to 4.6 min.", "r²SCAN single point, 6 runs: from 10 s (12 atoms, 72 k-points) to 31 s (48 atoms, 3 k-points, cell with vacuum) on 4 vCPUs, summing to 1.9 min.", "r²SCAN single point with band energies, 3 runs (cell with vacuum): from 36 s (60 atoms, 12 k-points, bands at 22 k-points) to 77 s (72 atoms, 8 k-points, bands at 18 k-points) on 16 vCPUs (AMD EPYC), summing to 2.8 min.", "r²SCAN single point with band energies (12 atoms, 36 k-points, bands at 1 k-point): 5 s on 4 vCPUs (Intel Xeon).", "HSE06 single point with band energies (12 atoms, 36 k-points, bands at 2 k-points): 18 s on 16 vCPUs (AMD EPYC).", "HSE06 single point, 3 runs (cell with vacuum): from 26 s (36 atoms, 6 k-points) to 52 s (48 atoms, 3 k-points) on 16 vCPUs, summing to 1.8 min.", "Together these used 7.4 vCPU-hours.", "These runs were for 3 cuts of its faces together."]}}